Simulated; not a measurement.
{"formula": "CuSnAs", "space_group": "P3m1", "property": "Mössbauer parameters", "of": {"nucleus": "119Sn"}, "method": {"name": "r²SCAN", "program": "dft", "known_error": "In our tests its isomer shifts missed 27 measured ones by 0.12 mm/s on average, and its splittings were typically a quarter off, and too large for tin(II)."}, "notes": ["The parameters are for atoms at rest. Velocities are for the γ ray of 23.87 keV. The splitting has the sign of eQVzz, for the excited level's tabulated quadrupole moment Q of −132 mb (Stone, IAEA, INDC(NDS)-0833, 2021).", "The isomer shift is against CaSnO₃ or SnO₂, from the density at the nucleus by a straight line that is fitted to the measured shifts of 27 sites. How well it ranks similar crystals hasn't been tested.", "Spin–orbit coupling is left out, which can move the gradients at and beside Sn. In our tests it moved some heavy elements' by next to nothing, and Bi's in Bi₂Se₃ by over half.", "The remaining notes are on the crystal's structure and ground state.", "r²SCAN puts grey tin, the reference for Sn, about 0.1 eV per atom too far below white tin, the metal (against the real difference in Mehl et al., arXiv:2010.07168). So a metal's formation energy can be about 0.1 eV too high for each Sn atom, as our fit to measured intermetallics also finds, with a wide scatter. That changes its energy above the hull only where elemental Sn is a competing phase."], "structure": {"cell": {"a": 4.047, "c": 4.443}, "sites": [["Cu", "1a", 0, 0, 0], ["Sn", "1b", "1/3", "2/3", 0.3425], ["As", "1c", "2/3", "1/3", 0.8859]], "relaxed_in": "r²SCAN", "starting_structure": "a calculated one from the Alexandria database"}, "values": {"sites": {"Sn": {"isomer_shift_mm_per_s": 3.17, "quadrupole_splitting_mm_per_s": -0.27, "Vzz_1e21_V_per_m2": 3.25, "asymmetry": 0, "Vzz_axis": "along c"}}}, "ground_state": {"method": "r²SCAN", "program": "dft", "energy_above_hull_meV_per_atom": 153, "magnetic_order": "none"}, "notes_on_the_results": {"notes": ["By Löwdin's projections, Sn's valence shell holds 1.82 s and 2.14 p electrons, of which the p orbital along the axis of Vzz holds 0.67 electrons, and the two across it 0.73 each on average. These counts move charge from anions to cations, so they compare only between sites with like neighbours, and to about 0.03 electron. In our tests an imbalance of under 0.2 electron followed the gradient poorly. In a few test crystals an s electron was worth about +3.6 mm/s of shift, and a p electron −0.4."]}, "run_times": {"this_property": ["r²SCAN single point with electric field gradients (3 atoms, 18,000 k-points): 28 s on 16 vCPUs (AMD EPYC).", "r²SCAN single point with electric field gradients (3 atoms, 7,600 k-points): 43 s on 4 vCPUs (AMD EPYC).", "r²SCAN single point (3 atoms, 3,888 k-points): 36 s on 4 vCPUs (AMD EPYC).", "Together these used 13 vCPU-minutes."]}}